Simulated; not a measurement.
{"material": "amorphous Si₅₈B₃₃Ti₉ oxide", "nominal_atomic_percent": {"B": 11.64, "O": 64.73, "Si": 20.46, "Ti": 3.17}, "how_its_cells_were_made": "The learned potential PET-MAD-S 1.6 cooled 6 melts of about 102 atoms (starting temperature 4200 to 4500 K) at 110 to 120 K/ps, with its pressure corrected to DFT's, to 45% of their starting temperature, and then to 300 K in a few ps. VASP, in r²SCAN+rVV10 without spin, then relaxed each glass's atoms and volume at 0 K. Springs kept the hot anions from pairing. So fast a quench leaves more disorder than a real glass has, and the composition may really crystallise or unmix.", "cell": "Number 2 of 6. One cell's values scatter about the glass's.", "atoms_in_the_cell": {"B": 12, "O": 66, "Si": 21, "Ti": 3}, "structure": {"method": "A learned potential's quench, last relaxed in r²SCAN+rVV10 by our DFT code.", "cubic_cell_side_angstrom": 11.231, "positions_angstrom": {"B": [[0.58, 0.66, 6.26], [8.63, 4.45, 11.13], [9.28, 7.93, 0.67], [10.11, 9.26, 2.44], [8.62, 4.43, 6.56], [7.64, 4.8, 4.15], [5.15, 10.05, 1.61], [4.09, 8.27, 0.69], [0.45, 3.51, 3.79], [11.08, 4.24, 6.21], [9.52, 10.29, 7.99], [2.82, 2.86, 3.32]], "O": [[4.26, 5.12, 5.24], [5.67, 6.88, 6.87], [3.67, 9.2, 11.01], [3.4, 6.28, 8.23], [9.5, 8.42, 3.33], [5.07, 2.62, 5.8], [6.43, 4.16, 4.07], [7.97, 3.21, 10.66], [2.55, 1.62, 2.81], [5.89, 6.28, 2.05], [9.87, 7.33, 10.83], [7.89, 0.54, 10.56], [4.76, 7.66, 4.58], [9.81, 4.38, 0.68], [8.21, 10.57, 7.69], [3.12, 10.31, 8.79], [1.02, 4.65, 6.8], [8.15, 5.46, 3.06], [3.85, 6.95, 0.49], [4.78, 8.74, 1.78], [2.32, 10.43, 3.58], [1.69, 0.16, 6.87], [6.16, 9.34, 6.28], [5.6, 3.35, 9.45], [9.62, 7.08, 8.24], [9.92, 9.07, 1.12], [6.36, 10.34, 1.03], [8.47, 9.85, 5.19], [6.72, 0.59, 5.87], [7.51, 5.12, 0.46], [0.98, 1.5, 9.4], [2.33, 6.93, 5.06], [9.73, 7.43, 5.69], [7.32, 7.55, 4.79], [8.4, 4.76, 5.27], [0.35, 0.45, 4.93], [4.96, 8.38, 8.89], [0.9, 3.15, 0.27], [4.41, 4.41, 0.83], [8.9, 5.14, 9.79], [5.96, 5.97, 9.22], [4.13, 3.22, 3.44], [5.78, 1.61, 0.41], [7.6, 4.27, 7.48], [4.52, 0.51, 4.32], [9.87, 1.79, 0.61], [2.93, 9.12, 6.47], [10.26, 9.41, 7.27], [8.16, 7.47, 1.29], [3.49, 5.99, 2.88], [0.8, 7.51, 7.07], [5.5, 10.79, 9.86], [4.29, 0.28, 6.86], [0.73, 9.05, 5.0], [0.34, 5.87, 9.41], [2.14, 3.89, 9.24], [10.99, 10.22, 2.84], [4.28, 11.05, 1.89], [10.99, 3.76, 4.93], [3.19, 2.08, 10.72], [10.24, 10.95, 8.95], [10.99, 3.12, 2.67], [1.82, 3.66, 3.77], [9.66, 2.14, 9.21], [10.93, 1.37, 7.02], [9.93, 4.32, 6.98]], "Si": [[8.76, 8.31, 4.73], [3.72, 6.41, 4.42], [10.83, 1.2, 8.65], [4.42, 5.85, 1.56], [3.43, 0.3, 3.15], [5.97, 7.86, 5.64], [3.02, 10.58, 7.21], [1.76, 8.17, 5.89], [0.79, 10.37, 4.07], [10.42, 7.83, 7.08], [5.0, 3.79, 4.68], [10.73, 3.11, 1.08], [8.84, 1.84, 10.58], [1.77, 2.65, 10.23], [10.03, 6.31, 9.6], [7.45, 6.09, 1.73], [5.16, 1.01, 5.71], [7.4, 10.41, 6.27], [4.34, 9.67, 9.63], [4.92, 6.85, 8.32], [6.38, 0.22, 11.06]], "Ti": [[6.99, 4.49, 9.17], [4.76, 2.94, 11.0], [1.74, 5.37, 8.33]]}}, "density": {"method": "The volume that VASP's r²SCAN+rVV10 gave after the learned potential's quench.", "known_error": "It was 4% from the measured density (root mean square) in 45 oxide glasses and dense films.", "g_per_cm3": 2.25}, "thermal_conductivity": {"method": "Calculated by the harmonic theory of Allen and Feldman, in r²SCAN+rVV10 without spin, by our plane-wave PAW DFT code. That relaxed the cell's atoms again at its volume, to 0.003 eV/Å, and found its force constants by perturbation theory, at 500 eV and Γ. They were interpolated to 4×4×4 wavevectors, with the long-ranged forces of the Born charges. A mode's diffusivity sums its couplings to the others by the heat flux, and we gave that sum's delta function a Gaussian's standard deviation of 1.6 meV, which is four spacings of the lower half of the modes. The modes have Bose–Einstein statistics, and the structure is frozen at every temperature. Anharmonicity, the long free paths of sound waves, any electrons' heat and a film's interfaces are left out.", "known_error": "It usually reads low, and it failed its check on films. For about 55 bulk oxide glasses at room temperature, it gave a median 0.8 of the measured value, and 0.65 to 1.1 for eight in ten. About a quarter of those were measured as diffusivities, which we multiplied by our own heat capacities. For 19 oxide and nitride films the median was 0.8 too, but that range was 0.5 to 1.6, and it predicted the changes between one laboratory's films no better than assuming none. In–Zn and In–Ga–Zn oxides read 0.45 to 0.75, and no oxide of Hf or Zr could be checked. Other temperatures are nearly unchecked, and the cold values can be much lower still, as Si₃N₄'s was at 100 K.", "at_300_k_w_per_m_k": 0.801, "along_x_y_and_z_at_300_k_w_per_m_k": [0.885, 0.734, 0.784], "by_temperature_w_per_m_k": {"100 K": 0.411, "150 K": 0.559, "200 K": 0.664, "250 K": 0.741, "300 K": 0.801, "400 K": 0.888, "500 K": 0.947, "600 K": 0.987}}, "dielectric_response": {"method": "Perturbation theory in r²SCAN+rVV10 by our DFT code, on a shifted 2×2×2 mesh, with the ions' part from the harmonic modes at Γ. One soft mode can dominate that part in a cell.", "known_error": "These weren't themselves checked against measurements. In 356 oxide cells both constants were a median 2% above those of a method in VASP, whose static constant erred by about 25% against measured oxides. That one was 1.6 to 1.8 times too high for five of nine films with much La or Zr, and only 0.4 to 0.6 of the four highest measured constants, those of Nb₂O₅, SrTa₂O₆, LaLuO₃ and a bismuth borate.", "electronic_dielectric_constant": 2.34, "static_dielectric_constant": 4.28, "mean_born_charges_e": {"B": 2.35, "O": -1.67, "Si": 3.32, "Ti": 3.94}}, "run_times": ["r²SCAN+rVV10 relaxation, perturbation theory with a field and Allen–Feldman sums in our DFT code (102 atoms): 461 s on 16 vCPUs (AMD EPYC)."]}